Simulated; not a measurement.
{"formula": "Pd2HfGa", "space_group": "Pmmn", "property": "optical response and colour of a metal", "method": {"name": "r²SCAN", "program": "dft", "known_error": "In our tests on 21 metals, its reflectance near 633 nm missed the measured one by 4 percentage points in the median, but by 19 to 28 in copper, TiN and AuAl₂, and in an earlier test by 38 in VN."}, "notes": ["The spectrum is that of independent particles, without local fields or spin–orbit coupling. The free electrons' damping isn't calculated, but taken as 0.1 eV. The transitions between bands are smeared by 0.1 eV, and their lifetimes, which would smooth peaks and dips, are left out.", "A reflectance is a flat surface's at normal incidence, and the colour is that of its mirror reflection in daylight. They and ε are means over polarisations. The film is free-standing and has that mean ε, and the sunlight is AM1.5G. The sphere is far smaller than the wavelength, and a value for a range is a mean over photon energy.", "The lowest plasmon is taken as the first energy at which ε₁ rises through zero with an ε₂ under 2, or under 5 if that zero is sharp. The strongest peak of energy loss can lie far higher. Over 8 eV ε₁ often grazes zero, so the plasmon can be many eV wide, and another zero could have counted. Its energy hasn't been tested against measurement."], "structure": {"origin_choice": 2, "cell": {"a": 4.723, "b": 5.732, "c": 4.747}, "sites": [["Pd", "4e", 0.25, 0.5029, 0.1811], ["Hf", "2a", 0.25, 0.25, 0.6767], ["Ga", "2b", 0.25, 0.75, 0.6982]], "relaxed_in": "r²SCAN", "starting_structure": "a calculated one from the Alexandria database"}, "values": {"unscreened_plasma_energy_of_free_electrons_eV": 3.56, "least_unscreened_plasma_energy_over_polarisations_eV": 3.42, "polarisation_of_plasmon_and_onset": "none, as they are those of the mean ε", "lowest_plasmon_eV": 13.56, "interband_onset_eV": null, "reflectance_percent": {"450 nm": 49, "550 nm": 51, "633 nm": 51, "650 nm": 51}, "permittivity_at_633_nm": {"ε1": 6.3, "ε2": 23}, "interband_ε2": {"0.5 eV": 33, "0.75 eV": 23, "1 eV": 27, "1.25 eV": 23, "1.5 eV": 23, "2 eV": 22, "3 eV": 15, "5 eV": 11}, "colour_CIELAB": {"L*": 76, "a*": 0, "b*": 2, "C*": 2}, "sunlight_absorbed_by_an_opaque_piece_percent": 48, "daylight_through_a_10_nm_film_percent": 22, "width_of_hyperbolic_range_eV": 0.0, "absorption_of_a_small_sphere_in_water_um2_per_um3": {"400 to 700 nm": 13, "700 to 1350 nm": 4.8}, "mean_interband_ε2_from_800_to_2500_nm": 25}, "ground_state": {"method": "r²SCAN", "program": "dft", "energy_above_hull_meV_per_atom": 29, "magnetic_order": "none"}, "notes_on_the_results": {"notes": ["The free electrons' plasma energy is 3.56 eV (3.7 along a, 3.4 along b and 3.6 along c). The mean ε₁ first rises through zero at 0.71 eV, but with an ε₂ of 26 that is too damped to count as a plasmon. The lowest zero that is sharp, or has little loss, is the plasmon at 13.56 eV.", "The mean ε₂ of the transitions between bands is already over 1 at 0.3 eV, the lowest energy that is looked at, so no onset is given. A clear window, in which it stays under 1 just above the plasmon, is looked for only where the plasmon lies under 5 eV.", "At 633 nm, by axis, ε is 5.9 + 19i along a, 3.3 + 16i along b and 9.8 + 34i along c. Depending on the polarisation, it reflects 49% along a, 47% along b and 58% along c, a contrast of 12 points by the unrounded values.", "The absorption of a small sphere of it in water has no strong, clear peak between 0.5 and 5 eV, but rises to 46 μm² per μm³ by 5 eV. The sphere's plasmon needs ε₁ near −3.5 and a small ε₂.", "From 3.52 eV to 4.96 eV, ε₁ is negative for one polarisation and positive for another, and that is the widest of several such stretches. But to count as hyperbolic it has to be larger in size than ε₂ in both, and no such range is 0.05 eV wide. Within that stretch it comes nearest at 4.84 eV, where ε is −1.3 + 12i along a, 1.4 + 13i along b and −0.06 + 10i along c.", "The remaining notes are on the crystal's structure and ground state.", "Another structure of this formula, one from Alexandria in space group P6_3/mmc, lies 15 meV per atom below the crystal."]}, "run_times": {"this_property": ["r²SCAN single point with independent-particle optics (8 atoms, 490 k-points, 245-point k-mesh for the optics, 145 bands, k·p interpolation between the k-points): 2.1 min on 4 vCPUs (Intel Xeon)."]}}